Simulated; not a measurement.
{"formula": "AgHfO(PO4)", "space_group": "C2/c", "property": "lattice thermal conductivity", "of": {"temperature_K": 600}, "method": {"name": "the phonons' Boltzmann equation with three-phonon, four-phonon and isotope scattering, and wave-like tunnelling between branches, on forces from r²SCAN", "program": "The DFT code, phono3py 4.13 and FourPhonon 1.3, with our own scripts for the force constants", "known_error": "In our tests near 300 K, some in PBEsol, crystals that were too anharmonic for this method or had imaginary modes came out at 0.3 to 4 times the measured value."}, "notes": ["The crystal is taken as perfectly ordered, and any mixing of its elements on one kind of site, as in a solid solution, would usually lower the conductivity, and greatly if their masses differ widely.", "Wavevectors q are in the reciprocal axes of the conventional cell. After ≡ comes the shortest equivalent one.", "The values leave out spin–orbit coupling.", "The remaining notes are on the crystal's structure and ground state.", "r²SCAN puts Cu's and Ag's filled d levels too high, so such a compound's gap is typically 0.8 to 1.5 eV too narrow, and can close."], "caution": "Some of these results are doubtful; see the notes after them.", "values": {"conductivity_W_per_m_K": null}, "structure": {"cell": {"a": 7.111, "b": 8.708, "c": 7.606, "beta": 117.04}, "sites": [["Ag", "4e", 0, 0.3264, 0.25], ["Hf", "4a", 0, 0, 0], ["P", "4e", 0, 0.6758, 0.25], ["O", "4e", 0, 0.0743, 0.25], ["O", "8f", 0.0737, 0.2227, 0.6275], ["O", "8f", 0.1805, 0.431, 0.887]], "relaxed_in": "r²SCAN", "starting_structure": "a calculated one from the Alexandria database"}, "ground_state": {"method": "r²SCAN", "program": "dft", "energy_above_hull_meV_per_atom": 41, "magnetic_order": "none"}, "notes_on_the_results": {"notes": ["The conductivity isn't settled, since the calculation gives its phonons a mean width of 13.3% of their frequencies, which is too wide for the method, whose limit is 8%. That width may be the method's error, since the crystal has stiff bonds, with phonons up to 1127 cm⁻¹, and where such bonds swing, as in a molecular ion, this method can overstate four-phonon scattering. Without four-phonon scattering, whose calculated rates are unsure once they are so high, the mean width would be 6.2%. The fitted force constants give no imaginary phonon.", "The solution itself came to 1.14 W/(m K), as a mean over directions. That and the figures below may be far off, and count as no values. In our tests, crystals that were too anharmonic mostly came out at 0.4 to 0.9 times their measured conductivities, but CuI at 4 times. The force constants were fitted to the forces in 86 randomly displaced supercells, with Born charges found by perturbation theory with r²SCAN.", "By direction, the solution came to 0.97 W/(m K) along a, 0.97 along b and 1.53 along c, and its principal values are 0.92, 0.97 and 1.55. The lowest lies 10° from the normal to b and c.", "The heat capacity is 2.82 MJ/(m³ K). In displacements as large as classical thermal motion's, the cubic forces are 21% of the harmonic ones. The strongest bonds set that figure, which says little of a loosely held atom. Over all the modes, most of which carry little heat, the phonons' widths are on average 13.3% of their frequencies, and would be 6.2% without four-phonon scattering. Four-phonon collisions make 30% of the scattering of those that carry the heat.", "Half of the heat is carried by phonons below 204 cm⁻¹, and nine tenths below 663, in a spectrum that reaches 1127 and whose widest gap runs from 760 to 976. Half is carried by free paths of over 0.91 nm, in modes that hold 5.6% of the heat capacity. Half is carried by phonons that are faster than 2.2 km/s, and half by those that live longer than 0.27 ps. These medians follow whichever modes still carry the heat, so more scattering can raise them.", "By frequency, in steps of 100 cm⁻¹ from zero, the shares of the heat are 34, 15, 8, 2, 4, 10, 19 and 3%, with 4% above 800. By branch, counted from the lowest at each wavevector, the first 6 carry 5, 7, 1, 1, 4 and 7%, and the other 42 together 75%.", "These are the 8 modes with the largest shares of the heat on this mesh of 490 wavevectors, each with its number of equivalent wavevectors, its frequency, speed and lifetime, and their joint share: branch 2 at q = (0, 0, 1/7), ×2, 24 cm⁻¹, 3.9 km/s, 7.1 ps, 2.7%; branch 2 at q = (1/7, 0, 0), ×2, 20 cm⁻¹, 2.5 km/s, 13 ps, 2.2%; branch 6 at q = (0, 1/5, 0), ×2, 50 cm⁻¹, 6.3 km/s, 1.00 ps, 1.2%; branch 1 at q = (0, 0, 1/7), ×2, 9 cm⁻¹, 2.2 km/s, 6.9 ps, 0.9%; branch 21 at q = (0, 0, 1/7), ×2, 262 cm⁻¹, 11 km/s, 0.29 ps, 0.6%; branch 39 at q = (0, 1/5, 1/7), ×4, 606 cm⁻¹, 9.3 km/s, 0.22 ps, 0.5%; branch 39 at q = (1/7, 0, −1/7), ×2, 637 cm⁻¹, 15 km/s, 0.16 ps, 0.5%; branch 39 at q = (2/7, 1/5, −2/7), ×4, 644 cm⁻¹, 9.7 km/s, 0.19 ps, 0.5%. The modes nearest Γ also stand for the longer waves that the mesh misses, so their shares, and those of the lowest frequencies, depend on the mesh. The four-phonon rates are sampled at random, so the lifetime and share of a mode that is scattered mostly that way can be far off.", "It would be 39% higher without four-phonon scattering, the same with one isotope of each element, and 4% lower by relaxation times, which treat every collision as resisting the flow. Tunnelling between modes gives 50% of it, or 0.57 W/(m K), which is left out of the shares of the heat above. Our own correction for the longest sound waves, which phono3py's mesh samples poorly, gives 2% of the conductivity. In grains of 100 nm, whose walls scatter every phonon, it is 1.13 W/(m K), or 99% as much. That includes 0.57 W/(m K) of tunnelling, which was calculated again with the walls' scattering added to the modes' widths. Of the heat in those grains, tunnelling aside, half is carried below 216 cm⁻¹ and nine tenths below 663, and the lowest three branches carry 11%. With tunnelling, the conductivity within such a grain is 0.95 W/(m K) along a, 0.96 along b and 1.52 along c. Tunnelling isn't calculated again for the mean values without four-phonon scattering and with one isotope of each element, but is held at 0.57 W/(m K).", "By the fitted force constants, the lowest optical mode at Γ is 37 cm⁻¹, moving the atoms mostly along c, with 97% of its kinetic energy on Ag; and the lowest mode of the waves that double the cell, at the zone-boundary point q = (1, 0, 0) ≡ (0, 1, 0), is 14 cm⁻¹, with 69% of its kinetic energy on Ag and 27% on Hf. Under 40 cm⁻¹ the fit can be off by tens of cm⁻¹, and can hide a weak instability. A mode can be low because its atoms are heavy, so these shares needn't show which atom is held most loosely.", "At 600 K its phonons are strongly damped. Heat then also shifts their frequencies, which is left out, and can change the value by a third or more. The widths and the four-phonon share may be too high, and the conductivity too low, since the crystal has stiff bonds, with phonons up to 1127 cm⁻¹, and where such bonds swing, as in a molecular ion, this method can overstate four-phonon scattering.", "A separate calculation of its harmonic spectrum, by frozen waves, found no imaginary mode at its own wavevectors."]}, "run_times": {"this_property": ["Drawing of randomly displaced supercells: 2 s on 4 vCPUs (AMD EPYC).", "r²SCAN single point, 72 runs: from 8 s (48 atoms, 12 k-points) to 23 s (80 atoms, 6 k-points) on 16 vCPUs (AMD EPYC), summing to 18 min.", "r²SCAN single point, 18 runs: from 19 s (48 atoms, 6 k-points) to 70 s (64 atoms, 4 k-points) on 4 vCPUs (AMD EPYC), summing to 11 min.", "r²SCAN DFPT permittivity and Born charges with their ground state (16 atoms, 45 k-points, further k-points of its own for the field's response): 16 s on 16 vCPUs (AMD EPYC).", "phono3py and FourPhonon, phonon Boltzmann transport with three-phonon scattering and randomly sampled four-phonon processes, after a fit of force constants to given forces (16 atoms, 490 three-phonon q-points): 8.0 min on 16 vCPUs (AMD EPYC).", "Together these used 7.8 vCPU-hours."]}}